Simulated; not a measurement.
{"formula": "NiTiVS4", "space_group": "Cm", "property": "Bader charges", "method": {"name": "r²SCAN, with Bader's analysis of the density", "program": "our DFT code", "known_error": "In our tests on over 100 crystals, our DFT code's and VASP's mean charges of an element differed by 0.01 e in the median, and by about 0.3 e at most, in perchlorates, where our DFT code's match a calculation with all the electrons."}, "notes": ["A Bader charge is not an oxidation state: in a salt it's usually smaller, and in an alloy it also counts how the atoms share the space.", "Our own script averages the atoms' charges, and gives any maximum of the density on a bond between two like atoms of a non-metal or metalloid to those atoms.", "The remaining notes are on the crystal's structure and ground state.", "r²SCAN's large moments can open a gap in a chalcogenide or pnictide of Fe, Co or Ni that is really a metal, as FeSe is, though a real gap may also be over twice as wide.", "r²SCAN can choose the wrong magnetic order, or give one to a crystal that really has none."], "caution": "The crystal's structure or ground state is in some doubt; see the notes after the results.", "values": {"mean_charges_e": {"Ni": 0.81, "Ti": 1.77, "V": 1.44, "S": -1.0}, "mean_basin_volumes_Å3": {"Ni": 10.2, "Ti": 8.9, "V": 9.7, "S": 21.4}}, "structure": {"cell": {"a": 12.567, "b": 3.399, "c": 5.973, "beta": 116.31}, "sites": [["Ni", "2a", 0, 0, 0], ["Ti", "2a", 0.257, 0, 0.286], ["V", "2a", 0.7379, 0, 0.7022], ["S", "2a", 0.1128, 0, 0.4362], ["S", "2a", 0.3665, 0, 0.0151], ["S", "2a", 0.6313, 0, 0.9679], ["S", "2a", 0.884, 0, 0.5468]], "relaxed_in": "r²SCAN", "starting_structure": "a calculated one from the Open Quantum Materials Database"}, "ground_state": {"method": "r²SCAN", "program": "our DFT code", "energy_above_hull_meV_per_atom": 5, "magnetic_order": "antiferromagnetic"}, "notes_on_the_results": {"notes": ["The remaining notes are on the crystal's structure and ground state.", "In its magnetic order, a distortion shifts atoms by up to 0.01 Å, which is averaged out in the structure that is given."]}, "run_times": {"this_property": ["Our DFT code, r²SCAN single point with Bader charges (14 atoms, 432 k-points, spin-polarised): 2.0 min on 16 vCPUs (Intel Xeon)."]}}